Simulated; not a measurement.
{"formula": "BiSc6S3", "space_group": "P2_1/m", "property": "surface energy and work function", "of": {"face": "(0 0 1)", "terminations": ["Sc, with S at 0.70 Å beneath it as cut", "Bi, with Sc at 0.92 Å beneath it as cut"]}, "method": {"name": "r²SCAN on a slab", "program": "dft", "known_error": "In our r²SCAN tests on four faces of Fe and Ni, work functions were 0.25 to 1.0 eV too low, and Fe's mean surface energy matched measurement; other magnets' are untested."}, "notes": ["The slab was started in the crystal's magnetic order, and no other was tried at the face.", "The surface stress is rough: in our test on one face of a metal, it went from 0.8 to 1.9 N/m with the mesh and the thickness.", "The slab's two sides differ, so its energy and stress are their means, and any pair of numbers is in the order of the terminations.", "The slab is bare and stoichiometric. A learned potential (PET-OMat) chose its cut and starting positions, from which r²SCAN relaxed it, with its middle held. A reconstruction may have been missed, and no other thickness was tried.", "The values leave out spin–orbit coupling."], "caution": "The crystal's structure or ground state is in some doubt; see the notes after the results.", "values": {"mean_surface_energy_J_per_m2": 0.97, "work_function_eV": [3.05, 3.55], "mean_tensile_surface_stress_averaged_over_directions_N_per_m": 0.9, "outer_atoms_move_out_from_slab_middle_A": [{"Sc": 0.0}, {"Bi": -0.12}]}, "structure": {"cell": {"a": 9.925, "b": 3.634, "c": 11.786, "beta": 101.63}, "sites": [["Bi", "2e", 0.0562, 0.25, 0.185], ["Sc", "2e", 0.1919, 0.25, 0.9556], ["Sc", "2e", 0.3792, 0.25, 0.5093], ["Sc", "2e", 0.534, 0.25, 0.1179], ["Sc", "2e", 0.6727, 0.25, 0.7357], ["Sc", "2e", 0.7932, 0.25, 0.2938], ["Sc", "2e", 0.9123, 0.25, 0.5976], ["S", "2e", 0.15, 0.25, 0.5576], ["S", "2e", 0.5184, 0.25, 0.3357], ["S", "2e", 0.6439, 0.25, 0.9428]], "relaxed_in": "r²SCAN", "starting_structure": "a calculated one from the Alexandria database", "slab": {"atoms": 20, "thickness_A": 11.5, "surface_cell": {"a": 3.63, "b": 9.92, "gamma": 90.0}}}, "ground_state": {"method": "r²SCAN", "program": "dft", "energy_above_hull_meV_per_atom": 91, "magnetic_order": "antiferromagnetic", "kind_of_order_is_decided_in_this_method": false}, "notes_on_the_results": {"notes": ["The cut breaks 13.9 Sc–Sc (2.96 to 3.48 Å), 8.3 Bi–Sc (3.24 to 3.25 Å) and 5.5 Sc–S (2.51 to 2.60 Å) bonds per nm², for the two new faces together.", "The remaining notes are on the crystal's structure and ground state.", "The crystal's relaxation moved far from the starting structure.", "The magnetic order is undecided, since the lowest states are too close to rank with confidence. Only some starts reach its moments, and DFT often gives such a metal moments that the real one lacks, so this one's may not be real."]}, "run_times": {"this_property": ["The learned potential PET-OMat, first guess at the structure, which DFT may not use (20 atoms): 7 s on 4 vCPUs (Intel Xeon).", "The learned potential PET-OMat, screening and relaxations of candidate slabs, 4 runs: from 45 s (at most 96 atoms, 1 face) to 4.7 min (at most 96 atoms, 13 faces) on 16 vCPUs, summing to 8.2 min.", "r²SCAN relaxation in a fixed cell, 3 runs (spin-polarised, cell with vacuum): from 3.4 min (20 atoms, 40 k-points, 6 steps) to 11 min (40 atoms, 40 k-points, 6 steps) on 16 vCPUs (Intel Xeon), summing to 21 min.", "r²SCAN single point, 6 runs (spin-polarised): from 2.0 min (20 atoms, 90 k-points, cell with vacuum) to 10 min (40 atoms, 60 k-points, cell with vacuum) on 16 vCPUs, summing to 26 min.", "Together these used 15 vCPU-hours.", "These runs were for 3 cuts of its faces together."]}}